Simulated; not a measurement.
{"formula": "Zr3Ir2CuZn2Al", "space_group": "Amm2", "property": "orbital make-up of the electronic states", "method": {"name": "r²SCAN, with Löwdin's projections of the states", "program": "our DFT code", "known_error": "In our tests on 61 crystals, our DFT code and VASP agreed within 0.05 eV on a centre and 1 point on a share nine times in ten, but another choice of orbitals often changes a share by 10 to 60% of itself, and typically moves a centre by 0.1 eV, or by 0.3 for an early metal's d and 0.7 for a metal's p."}, "notes": ["Our DFT code projects the states on free atoms' orbitals, made orthogonal by Löwdin's method, and our own script averages over energy, so counts and shares are approximate.", "A shell's centre is the mean energy of the middle 80% of its filled states, over all its element's atoms, and its marks are the means around their 10% and 90% points. Its count includes its share of the bonds, so a formally empty shell has one too.", "In our tests against measurement (in arXiv:1505.05245 and arXiv:2007.11150), r²SCAN put the d states of Zn and Cd 1.6 to 3.2 eV too high.", "Energies are from the Fermi level, and states are counted down to −12 eV, or −17 for Zr 4d, Zn 3d and Al 3p. A shell may have gaps between its marks, so its centre is a mean and needn't be a level. Weight in a distant band can pull a mark far out, and the centre too.", "Densities of states are of both spins, and are converged to about 5%, except beside narrow peaks and in dips. Those at the Fermi level are averaged over about 0.1 eV, so beside a steep edge they take in its tail.", "The rest of the states lies in shells that aren't named, such as most elements' outer s, or in no orbital, as between the atoms. Most metals' empty p shells aren't projected on, so their neighbours' counts and shares take in part of that weight.", "These states are calculated without spin–orbit coupling, which would split Ir 5d."], "structure": {"cell": {"a": 3.371, "b": 12.495, "c": 7.178}, "sites": [["Zr", "2a", 0, 0, 0], ["Zr", "4d", 0, 0.2055, 0.4], ["Ir", "4e", 0.5, 0.1635, 0.1047], ["Cu", "2a", 0, 0, 0.5996], ["Zn", "4e", 0.5, 0.1286, 0.7267], ["Al", "2b", 0.5, 0, 0.3477]], "relaxed_in": "r²SCAN", "starting_structure": "a calculated one from the Open Quantum Materials Database"}, "values": {"filled_shells": {"Zr 4d": {"electrons_per_atom": 3.2, "centre_eV": -2.56, "lower_mark_eV": -5.4, "upper_mark_eV": -0.3}, "Ir 5d": {"electrons_per_atom": 8.0, "centre_eV": -3.17, "lower_mark_eV": -4.6, "upper_mark_eV": -1.6}, "Cu 3d": {"electrons_per_atom": 9.7, "centre_eV": -3.51, "lower_mark_eV": -4.4, "upper_mark_eV": -2.8}, "Zn 3d": {"electrons_per_atom": 9.9, "centre_eV": -7.21, "lower_mark_eV": -7.4, "upper_mark_eV": -6.9}, "Al 3p": {"electrons_per_atom": 2.5, "centre_eV": -3.11, "lower_mark_eV": -6.3, "upper_mark_eV": -0.4}}, "states_at_the_fermi_level_per_eV_per_atom": 0.57, "mean_states_per_eV_per_atom_in_ranges_from_the_fermi_level": {"−1.5 to 0 eV": 0.57, "−0.3 to 0 eV": 0.66, "0 to 0.3 eV": 0.46, "0 to 1.5 eV": 0.45}, "shares_at_the_fermi_level_percent": {"Zr 4d": 45, "Ir 5d": 17, "Al 3p": 10, "Cu 3d": 2, "the rest": 26}, "states_at_the_fermi_level_per_eV_per_atom_of_its_element": {"Zr 4d": 0.77, "Ir 5d": 0.43, "Cu 3d": 0.077, "Zn 3d": 0.011, "Al 3p": 0.54}}, "ground_state": {"method": "r²SCAN", "program": "our DFT code", "energy_above_hull_meV_per_atom": 17, "magnetic_order": "none"}, "notes_on_the_results": {"notes": ["Within 1.5 eV of the Fermi level the density of states, per eV and atom and averaged over about 0.1 eV, is highest (0.91) at +1.45 eV. Within 1.5 eV of the Fermi level it is lowest (0.21) at +0.65 eV."]}, "run_times": {"this_property": ["Our DFT code, r²SCAN single point with density of states (9 atoms, 396 k-points, 2,299-point k-mesh for the density of states): 46 s on 16 vCPUs (AMD EPYC)."]}}